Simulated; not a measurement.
{"formula": "VS2F5", "space_group": "P1", "property": "relaxed structure and formation energy", "method": {"name": "r²SCAN+U+rVV10 (U = 1 eV on V)", "program": "dft", "known_error": "On oxides and halides with a U in our tests, it missed measured formation enthalpies by 0.03 eV per atom and volumes by 2% on average; but in 131 F-rich crystals, r²SCAN+rVV10, mostly without a U, made every volume smaller than the measured one, by 6% on average. Its competing phases and elements may have used any of our builds. Put on one zero, their energies agreed within 0.13 meV per atom in nine of ten, but about one magnetic run in fifty ended in another state."}, "notes": ["A learned potential took the relaxation's first steps, and DFT finished it. No distortion of lower symmetry was looked for, except any that an order of spins or orbitals brings, so the crystal may be unstable against one.", "The hull is built from a list of measured and predicted phases of these elements, in the same method. Most of those were relaxed by a learned potential and then loosely by DFT, which in a few left the potential's cell as it was.", "The energies of the metals with a U, and of O₂, F₂ and Cl₂, each have a shift that is fitted to measured formation enthalpies.", "In our tests on fluorides of Cr and Co, the method favoured the metal's higher valence by about 0.2 eV per metal atom, which bears on the energy above the hull.", "The states at the Fermi level are averaged over about 0.1 eV.", "A label such as S1 counts that element's sites, in the structure's order.", "The formation energy is relative to V's fitted energy, orthorhombic S₈ and F₂'s fitted energy.", "Our list of phases has no other structure of this formula, so none was compared.", "r²SCAN+U+rVV10 can choose the wrong magnetic order, or give one to a crystal that really has none.", "A U can give moments to a compound with one d electron that really has none, as it does the metal SrVO₃, and VO₂, whose ions really pair."], "caution": "Some of these results are doubtful; see the notes after them.", "structure": {"cell": {"a": 3.857, "b": 5.952, "c": 6.186, "alpha": 71.76, "beta": 74.06, "gamma": 75.18}, "sites": [["V", "1a", 0, 0, 0], ["S", "1a", 0.5135, 0.4983, 0.5061], ["S", "1a", 0.7648, 0.6682, 0.5996], ["F", "1a", 0.1111, 0.6864, 0.0672], ["F", "1a", 0.1152, 0.0607, 0.6925], ["F", "1a", 0.5009, 0.9978, 0.0088], ["F", "1a", 0.8513, 0.9341, 0.3677], ["F", "1a", 0.8778, 0.2956, 0.0249]], "relaxed_in": "r²SCAN+U+rVV10 (U = 1 eV on V)", "before_relaxation": {"source": "a calculated one from the Alexandria database", "space_group": "P1", "cell": {"a": 3.914, "b": 6.326, "c": 6.587, "alpha": 70.78, "beta": 73.36, "gamma": 74.9}, "sites": [["V", "1a", 0, 0, 0], ["S", "1a", 0.517, 0.5041, 0.5017], ["S", "1a", 0.7609, 0.6675, 0.5856], ["F", "1a", 0.1067, 0.6949, 0.0617], ["F", "1a", 0.1178, 0.0687, 0.7014], ["F", "1a", 0.496, 0.9957, 0.0142], ["F", "1a", 0.8492, 0.9196, 0.3669], ["F", "1a", 0.8649, 0.2827, 0.0318]]}}, "values": {"formation_energy_eV_per_atom": -2.023, "energy_above_hull_meV_per_atom": 137, "band_gap_eV": 0.0, "states_at_fermi_level_per_eV_per_atom": 0.4, "unenhanced_sommerfeld_coefficient_mJ_per_K2_per_mol_of_atoms": 0.95, "density_g_per_cm3": 2.74, "volume_Å3_per_atom": 15.93, "magnetic_order": "antiferromagnetic", "kind_of_order_is_decided_in_this_method": true, "net_moment_μB_per_formula_unit": 0.0, "dimensions_of_bonding": 1, "is_polar": true, "nearest_neighbours_Å": {"V–F": 1.74, "S–F": 1.81, "S–S": 1.86}, "neighbours": {"V": "6 F at 1.74 to 2.12 Å [VF₆ octahedron, uneven bonds, angles 80 to 99°]", "S1": "1 S at 1.86 Å", "S2": "1 F at 1.81 Å and 1 S at 1.86 Å (F–S–S 109°)", "F1, F2 and F5": "1 V at 1.74 to 1.77 Å", "F3": "2 V at 1.91 and 1.94 Å (177° apart)", "F4": "1 S at 1.81 Å and 1 V at 2.12 Å (S–F–V 133°)"}, "shortest_distances_of_other_pairs_Å": {"V–V": 3.86}, "lowest_mixture_of_other_formulas": [{"formula": "VF3", "space_group": "R-3c", "share_of_atoms": 0.5, "formation_energy_eV_per_atom": -3.189}, {"formula": "SF6", "space_group": "C2/m", "share_of_atoms": 0.292, "formation_energy_eV_per_atom": -1.936, "structure_is_from": "the Materials Project"}, {"formula": "S", "share_of_atoms": 0.208}], "energy_above_that_mixture_meV_per_atom": 137}, "notes_on_the_results": {"notes": ["Through its 6 F, V shares corners with 2 V (V–F–V 177°). That count leaves out S.", "The strongest bonds, judged by their lengths, form chains, and the shortest contact between those is F–F at 2.81 Å.", "Occupations of the d shells' natural orbitals, out of 1 for each spin, with U = 1 eV on V: V, majority 0.98, 0.31, 0.24, 0.22 × 2 and minority 0.28, 0.22, 0.20, 0.17, 0.11.", "The electrons with a U may settle in several states, and this is the lowest that a search found in this cell.", "The crystal comes out as a metal with its U, which suits insulators: a U favours moments, and an order of charges or orbitals that would open a gap can be missed."]}, "run_times": {"relaxation_and_ground_state": ["The learned potential PET-OMat, first guess at the structure, which DFT may not use (8 atoms): 14 s on 4 vCPUs (AMD EPYC).", "r²SCAN+U+rVV10 single point, 2 runs (8 atoms, 72 k-points, spin-polarised): 22 to 24 s each on 4 vCPUs (AMD EPYC).", "r²SCAN+U+rVV10 single point, 24 runs (light settings): from 7 s (8 atoms, 252 k-points) to 55 s (32 atoms, 75 k-points, spin-polarised) on 16 vCPUs (AMD EPYC), summing to 10 min.", "r²SCAN+U+rVV10 search for the lowest filling of the orbitals (8 atoms, 24 k-points, spin-polarised, light settings): 63 s on 4 vCPUs (AMD EPYC).", "r²SCAN+U+rVV10 search for the lowest filling of the orbitals (32 atoms, 6 k-points, spin-polarised, light settings): 17 s on 16 vCPUs (AMD EPYC).", "r²SCAN+U+rVV10 relaxation, 10 runs (spin-polarised): from 67 s (8 atoms, 896 k-points, 2 steps) to 6.6 min (32 atoms, 224 k-points, 7 steps) on 16 vCPUs (AMD EPYC), summing to 31 min.", "r²SCAN+U+rVV10 single point with band energies (32 atoms, 224 k-points, bands at 260 k-points, spin-polarised): 4.8 min on 16 vCPUs (AMD EPYC).", "Together these used 12 vCPU-hours."]}}